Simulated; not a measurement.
{"series": "Ions by the loss of H from CoHFₙ, in the gas", "what_changes": "the number of F ligands, n", "about": "These values are gathered from the members' own records, and the series may have further members that aren't given here. A pair of members is compared in the methods that have both. The methods disagree on it if two put it in opposite orders, each by more than any stated margin, and it's otherwise too close to tell if one is within that margin. Signs are counted likewise. A percentage is null where the mean size is within the margin. Agreement between methods doesn't show that they're right.", "quantities": [{"quantity": "the threshold at 0 K of dissociative attachment, with the electron on what is lost, in eV", "methods_and_checks": ["A threshold is the least energy that an electron has to bring for the parts at rest, with no barrier or resonance calculated, and a negative one means that the step gives out energy. Single points in PySCF, in a triple-zeta basis with diffuse functions (quadruple zeta for CCSD(T)), on ωB97X-D3(BJ) structures, with a shared spin–orbit shift and, unless the value is vertical, zero-point energy. A member may never have been made. Each ion has the lowest form that any start reached. Other isomers weren't searched for, and may lie lower. Thresholds of attachment aren't checked against measurements."], "members": [{"member": "e⁻ + CoH → Co + H⁻", "note": "In the reference determinant of CCSD(T), CoH is a mixture of spins (⟨S²⟩ is 2.36, against 2.00 for a pure triplet), which makes CCSD(T) and B2GP-PLYP-D3(BJ) less sure. In B2GP-PLYP-D3(BJ), CoH slid away from the electronic state that it started in.", "ωB97M-V": 2.07, "PBE0-D3(BJ)": 1.91, "r²SCAN-D4": 1.94, "B2GP-PLYP-D3(BJ)": 1.34, "CCSD(T)": 1.98}, {"member": "e⁻ + CoHF → CoF + H⁻", "note": "The methods disagree on the spin of CoF: the quintet is lower in B2GP-PLYP-D3(BJ), by up to 0.10 eV. The relaxed CoF is taken as the triplet in every method. In ωB97M-V, CoF is a mixture of spins (⟨S²⟩ is 2.34, against 2.00 for a pure triplet), and no energy is corrected for that.", "ωB97M-V": 2.11, "PBE0-D3(BJ)": 2.31, "r²SCAN-D4": 2.17, "B2GP-PLYP-D3(BJ)": 2.57, "CCSD(T)": 2.34}, {"member": "e⁻ + CoHF2 → CoF2 + H⁻", "note": "In the reference determinant of CCSD(T), CoHF2 is a mixture of spins (⟨S²⟩ is 2.26, against 2.00 for a pure triplet), which makes CCSD(T) and B2GP-PLYP-D3(BJ) less sure.", "ωB97M-V": 0.43, "PBE0-D3(BJ)": 0.59, "r²SCAN-D4": 1.06, "B2GP-PLYP-D3(BJ)": 0.38, "CCSD(T)": 0.59}], "agreement": {"margin": 0.05, "all methods": {"on_each_member's_sign": {"agree": 3, "disagree": 0}, "on_each_pair's_order": {"agree": 2, "disagree": 0, "too_close_to_tell": 1}}, "PBE0-D3(BJ) against ωB97M-V": {"on_each_member's_sign": {"agree": 3, "disagree": 0}, "on_each_pair's_order": {"agree": 2, "disagree": 0, "too_close_to_tell": 1}, "mean_difference": 0.0667, "mean_absolute_difference_as_percent_of_the_mean_size": 11.3, "mean_absolute_difference_in_changes_between_members_as_percent_of_their_mean_size": 21.4}, "r²SCAN-D4 against ωB97M-V": {"on_each_member's_sign": {"agree": 3, "disagree": 0}, "on_each_pair's_order": {"agree": 2, "disagree": 0, "too_close_to_tell": 1}, "mean_difference": 0.187, "mean_absolute_difference_as_percent_of_the_mean_size": 17.8, "mean_absolute_difference_in_changes_between_members_as_percent_of_their_mean_size": 45.2}, "B2GP-PLYP-D3(BJ) against ωB97M-V": {"on_each_member's_sign": {"agree": 3, "disagree": 0}, "on_each_pair's_order": {"agree": 2, "disagree": 0, "too_close_to_tell": 1}, "mean_difference": -0.107, "mean_absolute_difference_as_percent_of_the_mean_size": 26.9, "mean_absolute_difference_in_changes_between_members_as_percent_of_their_mean_size": 70.8}, "CCSD(T) against ωB97M-V": {"on_each_member's_sign": {"agree": 3, "disagree": 0}, "on_each_pair's_order": {"agree": 2, "disagree": 0, "too_close_to_tell": 1}, "mean_difference": 0.1, "mean_absolute_difference_as_percent_of_the_mean_size": 10.4, "mean_absolute_difference_in_changes_between_members_as_percent_of_their_mean_size": 19.0}}}, {"quantity": "the threshold at 0 K of dissociative ionisation, in eV", "methods_and_checks": ["A threshold is the least energy that an electron has to bring for the parts at rest, with no barrier or resonance calculated, and a negative one means that the step gives out energy. Single points in PySCF, in a triple-zeta basis with diffuse functions (quadruple zeta for CCSD(T)), on ωB97X-D3(BJ) structures, with a shared spin–orbit shift and, unless the value is vertical, zero-point energy. A member may never have been made. Each ion has the lowest form that any start reached. Other isomers weren't searched for, and may lie lower. The check that follows covers only the members that are marked as within it. On 16 measured thresholds of dissociative ionisation (of halomethanes, three hydrides and three carbonyls), ωB97M-V is off by a mean of 0.25 eV (2.1%), which passes the limit of 3% that was set beforehand, as do its trends."], "members": [{"member": "e⁻ + CoH → Co⁺ + H + 2 e⁻", "note": "The double hybrid lies 0.82 eV outside the other functionals' range for this value. Either side may be wrong, as where one determinant describes a species badly. In the reference determinant of CCSD(T), CoH is a mixture of spins (⟨S²⟩ is 2.36, against 2.00 for a pure triplet), which makes CCSD(T) and B2GP-PLYP-D3(BJ) less sure. Its own record has more doubts.", "ωB97M-V": 10.08, "PBE0-D3(BJ)": 10.12, "r²SCAN-D4": 10.59, "B2GP-PLYP-D3(BJ)": 9.26, "CCSD(T)": 10.1}, {"member": "e⁻ + CoHF → CoF⁺ + H + 2 e⁻", "ωB97M-V": 11.59, "PBE0-D3(BJ)": 11.52, "r²SCAN-D4": 11.65, "B2GP-PLYP-D3(BJ)": 11.55, "CCSD(T)": 11.63}, {"member": "e⁻ + CoHF2 → CoF2⁺ + H + 2 e⁻", "note": "In the reference determinant of CCSD(T), CoHF2 is a mixture of spins (⟨S²⟩ is 2.26, against 2.00 for a pure triplet), which makes CCSD(T) and B2GP-PLYP-D3(BJ) less sure.", "ωB97M-V": 12.45, "PBE0-D3(BJ)": 12.19, "r²SCAN-D4": 12.26, "B2GP-PLYP-D3(BJ)": 12.23, "CCSD(T)": 12.47}], "agreement": {"margin": 0.05, "all methods": {"on_each_member's_sign": {"agree": 3, "disagree": 0}, "on_each_pair's_order": {"agree": 3, "disagree": 0}}, "PBE0-D3(BJ) against ωB97M-V": {"on_each_member's_sign": {"agree": 3, "disagree": 0}, "on_each_pair's_order": {"agree": 3, "disagree": 0}, "mean_difference": -0.0967, "mean_absolute_difference_as_percent_of_the_mean_size": 1.1, "mean_absolute_difference_in_changes_between_members_as_percent_of_their_mean_size": 12.7}, "r²SCAN-D4 against ωB97M-V": {"on_each_member's_sign": {"agree": 3, "disagree": 0}, "on_each_pair's_order": {"agree": 3, "disagree": 0}, "mean_difference": 0.127, "mean_absolute_difference_as_percent_of_the_mean_size": 2.2, "mean_absolute_difference_in_changes_between_members_as_percent_of_their_mean_size": 29.5}, "B2GP-PLYP-D3(BJ) against ωB97M-V": {"on_each_member's_sign": {"agree": 3, "disagree": 0}, "on_each_pair's_order": {"agree": 3, "disagree": 0}, "mean_difference": -0.36, "mean_absolute_difference_as_percent_of_the_mean_size": 3.2, "mean_absolute_difference_in_changes_between_members_as_percent_of_their_mean_size": 32.9}, "CCSD(T) against ωB97M-V": {"on_each_member's_sign": {"agree": 3, "disagree": 0}, "on_each_pair's_order": {"agree": 3, "disagree": 0}, "mean_difference": 0.0267, "mean_absolute_difference_as_percent_of_the_mean_size": 0.2, "mean_absolute_difference_in_changes_between_members_as_percent_of_their_mean_size": 0.8}}}, {"quantity": "the threshold at 0 K of dissociative attachment, with the electron on what remains, in eV", "methods_and_checks": ["A threshold is the least energy that an electron has to bring for the parts at rest, with no barrier or resonance calculated, and a negative one means that the step gives out energy. Single points in PySCF, in a triple-zeta basis with diffuse functions (quadruple zeta for CCSD(T)), on ωB97X-D3(BJ) structures, with a shared spin–orbit shift and, unless the value is vertical, zero-point energy. A member may never have been made. Each ion has the lowest form that any start reached. Other isomers weren't searched for, and may lie lower. Thresholds of attachment aren't checked against measurements."], "members": [{"member": "e⁻ + CoH → Co⁻ + H", "note": "The double hybrid lies 0.65 eV outside the other functionals' range for this value. Either side may be wrong, as where one determinant describes a species badly. In the reference determinant of CCSD(T), CoH is a mixture of spins (⟨S²⟩ is 2.36, against 2.00 for a pure triplet), which makes CCSD(T) and B2GP-PLYP-D3(BJ) less sure. Its own record has more doubts.", "ωB97M-V": 1.83, "PBE0-D3(BJ)": 1.63, "r²SCAN-D4": 1.7, "B2GP-PLYP-D3(BJ)": 0.98, "CCSD(T)": 1.64}, {"member": "e⁻ + CoHF → CoF⁻ + H", "ωB97M-V": 1.46, "PBE0-D3(BJ)": 1.41, "r²SCAN-D4": 1.32, "B2GP-PLYP-D3(BJ)": 1.5, "CCSD(T)": 1.47}, {"member": "e⁻ + CoHF2 → CoF2⁻ + H", "note": "In the reference determinant of CCSD(T), CoHF2 is a mixture of spins (⟨S²⟩ is 2.26, against 2.00 for a pure triplet), which makes CCSD(T) and B2GP-PLYP-D3(BJ) less sure. In the reference determinant of CCSD(T), CoF2⁻ is a mixture of spins (⟨S²⟩ is 2.35, against 2.00 for a pure triplet), which makes CCSD(T) and B2GP-PLYP-D3(BJ) less sure.", "ωB97M-V": -0.75, "PBE0-D3(BJ)": -0.66, "r²SCAN-D4": -0.36, "B2GP-PLYP-D3(BJ)": -0.78, "CCSD(T)": -0.58}], "agreement": {"margin": 0.05, "all methods": {"on_each_member's_sign": {"agree": 3, "disagree": 0}, "on_each_pair's_order": {"agree": 2, "disagree": 1}}, "PBE0-D3(BJ) against ωB97M-V": {"on_each_member's_sign": {"agree": 3, "disagree": 0}, "on_each_pair's_order": {"agree": 3, "disagree": 0}, "mean_difference": -0.0533, "mean_absolute_difference_as_percent_of_the_mean_size": 8.4, "mean_absolute_difference_in_changes_between_members_as_percent_of_their_mean_size": 11.2}, "r²SCAN-D4 against ωB97M-V": {"on_each_member's_sign": {"agree": 3, "disagree": 0}, "on_each_pair's_order": {"agree": 3, "disagree": 0}, "mean_difference": 0.04, "mean_absolute_difference_as_percent_of_the_mean_size": 16.3, "mean_absolute_difference_in_changes_between_members_as_percent_of_their_mean_size": 20.5}, "B2GP-PLYP-D3(BJ) against ωB97M-V": {"on_each_member's_sign": {"agree": 3, "disagree": 0}, "on_each_pair's_order": {"agree": 2, "disagree": 1}, "mean_difference": -0.28, "mean_absolute_difference_as_percent_of_the_mean_size": 22.8, "mean_absolute_difference_in_changes_between_members_as_percent_of_their_mean_size": 34.5}, "CCSD(T) against ωB97M-V": {"on_each_member's_sign": {"agree": 3, "disagree": 0}, "on_each_pair's_order": {"agree": 3, "disagree": 0}, "mean_difference": -0.00333, "mean_absolute_difference_as_percent_of_the_mean_size": 9.2, "mean_absolute_difference_in_changes_between_members_as_percent_of_their_mean_size": 14.0}}}]}